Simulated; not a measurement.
{"formula": "WSe2", "space_group": "P6_3/mmc", "property": "Seebeck coefficient against doping and temperature", "of": {"carriers": "holes"}, "method": {"name": "Boltzmann equation at a constant relaxation time, on HSE06's bands with spin–orbit coupling, as our own script fitted them to its levels and r²SCAN's", "program": "The DFT code and BoltzTraP2 26.3.1", "known_error": "In our only tests with gaps over 1 eV in r²SCAN, on three oxides and TiCoSb, whose gaps reach 2.2 eV, it fell short of all 14 measured coefficients, typically by a third. Our checks add no k-points between the lines that a note describes, so a value can occasionally be off by several times what they show, above all where many bands cross near an edge, as in a supercell."}, "notes": ["Each mass is that of one parabolic band with as many holes and the same conductivity or Seebeck coefficient.", "The values without an axis are for grains of all orientations side by side.", "While one sign of carrier conducts, the coefficient depends on how the relaxation time changes with energy, and not on its length. The second set of values has scattering in proportion to the density of states, which in doped crystals missed measurements by more, nearly always falling short, and sometimes had the wrong sign.", "The highest power factor is sought among the dopings of 10¹⁷ to 10²¹ per cm³ that give the coefficient the carriers' own sign, and leave the Fermi level within 0.5 eV of the gap.", "Doping only moves the Fermi level in the static crystal's bands, which is crude at 10²¹ per cm³. Phonon drag and polarons are left out, and whether the crystal can be so doped or so heated isn't calculated.", "The remaining notes are on the crystal's structure and ground state.", "The gap in r²SCAN+rVV10 is typically 20 to 30% too narrow, by our tests."], "structure": {"cell": {"a": 3.3, "c": 13.15}, "sites": [["W", "2c", "1/3", "2/3", 0.25], ["Se", "4f", "1/3", "2/3", 0.6233]], "relaxed_in": "r²SCAN+rVV10", "starting_structure": "a measured one from the Crystallography Open Database"}, "values": {"net_doping_per_cm3": [1e+18, 1e+19, 1e+20, 1e+21], "seebeck_coefficient_microvolt_per_K": {"300 K": [512, 320, 155, 32], "600 K": [615, 418, 226, 64], "900 K": [661, 464, 268, 93]}, "seebeck_coefficient_with_scattering_by_density_of_states_microvolt_per_K": {"300 K": [417, 226, 95, 16], "600 K": [541, 346, 172, 37], "900 K": [604, 407, 219, 56]}, "seebeck_coefficient_by_axis_microvolt_per_K": {"a": {"300 K": [523, 331, 162, 31], "600 K": [620, 423, 229, 63], "900 K": [663, 466, 270, 92]}, "c": {"300 K": [472, 280, 121, 35], "600 K": [588, 391, 208, 71], "900 K": [648, 454, 262, 101]}}, "conductivity_over_relaxation_time_1e18_per_ohm_m_s": {"300 K": [0.042, 0.42, 4.4, 38], "600 K": [0.043, 0.43, 4.3, 37], "900 K": [0.041, 0.41, 4.1, 35]}, "conductivity_over_relaxation_time_by_axis_1e18_per_ohm_m_s": {"a": {"300 K": [0.049, 0.49, 5.5, 49], "600 K": [0.053, 0.54, 5.4, 48], "900 K": [0.052, 0.52, 5.2, 45]}, "c": {"300 K": [0.028, 0.27, 2.2, 16], "600 K": [0.021, 0.21, 1.9, 16], "900 K": [0.019, 0.19, 1.8, 15]}}, "undoped_seebeck_coefficient_microvolt_per_K": {"600 K": -166, "900 K": -108}, "undoped_seebeck_coefficient_with_scattering_by_density_of_states_microvolt_per_K": {"600 K": 203, "900 K": 163}, "undoped_seebeck_coefficient_by_axis_microvolt_per_K": {"a": {"600 K": -26, "900 K": -22}, "c": {"600 K": -587, "900 K": -401}}, "undoped_conductivity_over_relaxation_time_1e18_per_ohm_m_s": {"600 K": 1.3e-05, "900 K": 0.0023}, "undoped_conductivity_over_relaxation_time_by_axis_1e18_per_ohm_m_s": {"a": {"600 K": 1.5e-05, "900 K": 0.0027}, "c": {"600 K": 9.8e-06, "900 K": 0.0016}}, "undoped_carriers_of_each_sign_per_cm3": {"600 K": 140000000000000.0, "900 K": 2.6e+16}, "fermi_level_below_the_valence_band_top_eV": {"300 K": [-0.08, -0.01, 0.07, 0.29], "600 K": [-0.22, -0.1, 0.03, 0.28], "900 K": [-0.39, -0.21, -0.02, 0.27]}, "conductivity_mass_in_electron_masses": {"300 K": [0.68, 0.67, 0.64, 0.74], "600 K": [0.66, 0.66, 0.66, 0.76], "900 K": [0.69, 0.69, 0.69, 0.8]}, "seebeck_mass_in_electron_masses": {"300 K": [1.2, 1.2, 1.4, 1.1], "600 K": [1.3, 1.3, 1.3, 1.1], "900 K": [1.2, 1.2, 1.2, 1.1]}, "highest_power_factor_over_relaxation_time_1e10_W_per_m_K2_s": {"300 K": 11, "600 K": 25, "900 K": 38}, "doping_at_that_power_factor_per_cm3": {"300 K": 1e+20, "600 K": 2e+20, "900 K": 4e+20}, "seebeck_coefficient_at_that_power_factor_microvolt_per_K": {"300 K": 130, "600 K": 157, "900 K": 163}, "gap_of_these_bands_eV": 1.4}, "ground_state": {"method": "r²SCAN+rVV10", "program": "dft", "energy_above_hull_meV_per_atom": 0, "magnetic_order": "none"}, "notes_on_the_results": {"notes": ["The bands are r²SCAN's, corrected by a fit to HSE06's own levels at 40 k-points. Near the edges the fit misses a point that is left out of it by about 4 meV, on average.", "The bands have a gap of 1.40 eV, against a gap of 1.07 eV in r²SCAN with spin–orbit coupling.", "The sums count the calculated bands' states within 1.2 eV of the band edges, with BoltzTraP2's limit on the Fermi function's argument (fd._FD_XMAX) set to 60. For the second set, our script finds the mean squared velocity at each energy in bins of 0.005 meV, on up to eight randomly shifted k-meshes.", "BoltzTraP2 interpolated the bands from 312 k-points that symmetry leaves distinct, and misses further points near the edges by about 1 meV. The crystal's lattice planes lie up to 13.1 Å apart, so each k-point near a band edge was put on a line of 12 across the zone, at right angles to those planes. As a check, the sums were repeated with lines of half as many, and with a Fourier series that is smoother from one line to the next, each time with other random shifts. That changes the given tables of Seebeck coefficients and conductivities by 4% or less, with a coefficient's size taken as at least 86 μV/K and at most 500.", "The undoped values hang on the gap, and the coefficient above all on the assumption that electrons and holes have the same relaxation time. At 600 and 900 K the two sets disagree even in its sign, so the bands alone don't settle it. At 600 and 900 K they hold only for a perfect crystal, since a real one's defects can outnumber so few carriers. At 300 K so few carriers cross the gap that they aren't given."]}, "run_times": {"this_property": ["r²SCAN single point, 2 runs (6 atoms): 3 s (98 k-points) and 3 s (363 k-points) on 4 vCPUs (AMD EPYC).", "r²SCAN single point with band energies, 2 runs (6 atoms, 98 k-points): 4 s (bands at 27 k-points) and 5 s (bands at 70 k-points) on 4 vCPUs (AMD EPYC).", "r²SCAN+SOC single point with band energies, 4 runs (6 atoms, 98 k-points): from 26 s (bands at 7 k-points) to 90 s (bands at 32 k-points) on 4 vCPUs, summing to 3.4 min.", "r²SCAN+SOC single point with band energies, 3 runs (6 atoms, 98 k-points): from 21 s (bands at 110 k-points) to 80 s (bands at 100 k-points) on 16 vCPUs, summing to 3.0 min.", "Gaussian-process model of a hybrid's correction to the bands, 3 runs: 1 to 2 s each on 4 vCPUs (AMD EPYC), summing to 4 s.", "HSE06+SOC single point with band energies, 2 runs (6 atoms, 50 k-points, light settings): 6.8 min (bands at 12 k-points) and 8.6 min (bands at 18 k-points) on 16 vCPUs.", "BoltzTraP2, band interpolation and Boltzmann transport, 3 runs (6 atoms, 6 bands): from 6 s (210 irreducible k-points) to 7 s (312 irreducible k-points) on 4 vCPUs (AMD EPYC), summing to 20 s.", "Together these used 5.2 vCPU-hours."]}}